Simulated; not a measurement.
{"formula": "La2Ni3IrGe4", "space_group": "P-4m2", "property": "electric field gradients and quadrupole couplings", "method": {"name": "r²SCAN", "program": "our DFT code", "known_error": "These runs use our DFT code's usual PAW data, as the ground state did."}, "notes": ["The gradients are for atoms at rest. Vzz is the tensor's principal value of largest size. A coupling is the size of eQVzz/h, for the isotope's tabulated quadrupole moment Q (Stone, IAEA, INDC(NDS)-0833, 2021). A site's number counts its element's sites in the structure's order.", "Spin–orbit coupling is left out, which can move the gradients at and beside Ir. In our tests it moved some heavy elements' by next to nothing, and Bi's in Bi₂Se₃ by over half.", "The gradients are those of the magnetic state, whose order, uneven filling of the orbitals or slight distortion can give a site a gradient or an asymmetry that the structure's symmetry forbids. Where it makes a site's atoms differ, the largest is given. An NQR line leaves out the hyperfine field of that order, which would split it.", "The remaining notes are on the crystal's structure and ground state.", "r²SCAN can give a metal moments that are too large, or that the real one lacks, and can choose the wrong order."], "caution": "Some of these results are doubtful; see the notes after them.", "values": {"sites": {"La": {"Vzz_1e21_V_per_m2": -2.17, "asymmetry": 0.26, "isotope": "139La", "quadrupole_coupling_size_MHz": 10.8, "highest_NQR_line_MHz": 2.3}, "Ni1": {"Vzz_1e21_V_per_m2": -3.61, "asymmetry": 0.0, "isotope": "61Ni", "quadrupole_coupling_size_MHz": 14.2, "highest_NQR_line_MHz": 7.08}, "Ni2": {"Vzz_1e21_V_per_m2": -1.51, "asymmetry": 0.17, "isotope": "61Ni", "quadrupole_coupling_size_MHz": 5.9, "highest_NQR_line_MHz": 2.97}, "Ir": {"Vzz_1e21_V_per_m2": -7.28, "asymmetry": 0.0, "Vzz_axis": "along c", "isotope": "191Ir", "quadrupole_coupling_size_MHz": 144, "highest_NQR_line_MHz": 71.8}, "Ge1": {"Vzz_1e21_V_per_m2": -10.6, "asymmetry": 0.0, "isotope": "73Ge", "quadrupole_coupling_size_MHz": 50.1, "highest_NQR_line_MHz": 8.35}, "Ge2": {"Vzz_1e21_V_per_m2": -10.9, "asymmetry": 0.0, "isotope": "73Ge", "quadrupole_coupling_size_MHz": 51.7, "highest_NQR_line_MHz": 8.62}, "Ge3": {"Vzz_1e21_V_per_m2": 2.96, "asymmetry": 0.2, "isotope": "73Ge", "quadrupole_coupling_size_MHz": 14.0, "highest_NQR_line_MHz": 2.33}}}, "structure": {"cell": {"a": 4.183, "c": 9.956}, "sites": [["La", "2g", 0, 0.5, 0.257], ["Ni", "1a", 0, 0, 0], ["Ni", "2g", 0, 0.5, 0.6211], ["Ir", "1b", 0.5, 0.5, 0], ["Ge", "1c", 0.5, 0.5, 0.5], ["Ge", "1d", 0, 0, 0.5], ["Ge", "2g", 0, 0.5, 0.8664]], "relaxed_in": "r²SCAN", "starting_structure": "a calculated one from the Alexandria database"}, "ground_state": {"method": "r²SCAN", "program": "our DFT code", "energy_above_hull_meV_per_atom": 15, "magnetic_order": "ferromagnetic", "kind_of_order_is_decided_in_this_method": false}, "notes_on_the_results": {"notes": ["By Löwdin's projections in our DFT code, Ir's d orbitals hold 8.07 electrons, and dxy + dx²−y² − (dxz + dyz)/2 − dz² is −0.13, with z along the axis of Vzz. These counts move charge from anions to cations, so they compare only between sites with like neighbours, and to about 0.03 electron. A positive imbalance makes Vzz more positive, but uneven p orbitals, which aren't counted, often outweigh it.", "The gradient at Ir is less sure than the known error says.", "The gradient at Ni1 and Ni2 is less sure than the known error says. In our repeats of gradients over 0.3 × 10²¹ V/m² that passed our other checks, our DFT code's and VASP's sizes differed by over a quarter at 17 of 48 sites of Ni, against 4% of the sites of most other elements.", "At La, Ni1, Ni2, Ge1, Ge2 and Ge3, a coarser mesh of k-points may change the gradient by up to a quarter, or by 0.04 × 10²¹ V/m² where it is small.", "The remaining notes are on the crystal's structure and ground state.", "The magnetic order is undecided, since the lowest states are too close to rank with confidence."]}, "run_times": {"this_property": ["Our DFT code, r²SCAN single point with electric field gradients (10 atoms, 2,250 k-points, spin-polarised): 2.0 min on 16 vCPUs (Intel Xeon).", "Our DFT code, r²SCAN single point with electric field gradients on a coarser k-mesh as a check (10 atoms, 1,152 k-points, spin-polarised): 8.6 min on 4 vCPUs (Intel Xeon).", "Our DFT code, r²SCAN single point (10 atoms, 576 k-points, spin-polarised): 93 s on 16 vCPUs (Intel Xeon).", "Together these used 92 vCPU-minutes."]}}